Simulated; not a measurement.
{"material": "amorphous Ta₀.₆Al₀.₄O₁.₈N₀.₂ on 4H-SiC", "family": "amorphous insulators on GaN and silicon carbide", "design": {"channel": "4H-SiC", "host": "Ta", "guest": "Al", "share": 0.4, "nitrogen": 0.1}, "what": "one cell of amorphous Ta₀.₆Al₀.₄O₁.₈N₀.₂", "formula": "Al14Ta21N7O63", "method": "Quenched from the melt with the learned potential PET-MAD, which also gave the vibrations, and relaxed with its cell in r²SCAN (our DFT code). The gap with vibrations is from one snapshot, so its difference from the gap at rest is noisy. A gap is at Γ. It passes over one filled level for every 20 anions, and up to as many empty ones that are spread over fewer than ten atoms. The optical permittivity is from r²SCAN in VASP.", "check_against_measurements": {"summary": "Barriers for holes were compared with 18 photoemission values from three groups, mostly of simple oxides on GaN. A change of insulator within one group's values was 0.63 eV off, against 1.03 eV for predicting no change, but among the metal oxides alone it was hardly better than predicting no change. Barriers for electrons failed the same check (1.6 eV off, no better than no change), and oxynitrides, the interface's own dipole and the other properties are unchecked.", "properties": {"barrier for holes": {"bar": "missed, with an error in a change of 0.63 eV, where 0.5 was allowed and predicting no change gives 1.03", "least_change_taken_as_resolved": "0.65 eV"}}, "failed": {"barrier for electrons": "an error in a change of 1.63 eV, against a bar of 0.50 and 1.60 for predicting no change"}}, "known_limit": "Against 12 measured cases on GaN and SiC, ten of this method's conduction edges were within about 0.8 eV, as often high as low. MgO's was about 3 eV too low, and that of an oxide of Al and Ti 1.5 eV too high. So a change in the barrier for electrons between insulators was no better than predicting none.", "caveats": ["By our own rule, a cell is partly crystallised if its cations' strongest Bragg peak is over half a perfect crystal's. Glassy ones have 0.15 to 0.4 of it, and some lie between.", "The hybrid's gaps of these glasses can miss those of real films by about 2 eV either way. Silica's is 9.9 eV against a measured 8.9 (Afanas'ev and Stesmans, 2000), and MgO's barriers on GaN are 2.3 eV for holes and 0.1 for electrons, against a measured 1.2 and 2.8 (Supardan and colleagues, 2019)."], "quench_ps": 13.8, "partly_crystallised": false, "density_g_cm3": 5.82, "optical_permittivity_zz": 3.542, "gap_ev": {"r2scan": 3.56, "hse06": 4.474, "dielectric_dependent_pbe0": 5.507, "dielectric_dependent_pbe0_with_vibrations": 5.336}, "cations": {"Al": {"anions_around": 4.571, "median_bond_angstrom": 1.812}, "Ta": {"anions_around": 5.524, "median_bond_angstrom": 1.961}}, "largest_force_left_ev_angstrom": 0.029, "structure_from_learned_potential": {"lattice_angstrom": [[11.439, 0.0, 0.0], [0.0, 11.439, 0.0], [0.0, 0.0, 11.439]], "sites_fractional": [["O", 0.9801, 0.7497, 0.9694], ["Al", 0.2568, 0.3982, 0.429], ["Ta", 0.0688, 0.9133, 0.0651], ["O", 0.3311, 0.3958, 0.0268], ["Al", 0.4991, 0.4429, 0.3481], ["Al", 0.6325, 0.345, 0.1923], ["O", 0.3932, 0.9441, 0.9975], ["O", 0.2249, 0.2476, 0.1483], ["O", 0.9733, 0.8501, 0.1937], ["N", 0.6729, 0.1067, 0.8791], ["O", 0.1805, 0.8417, 0.9618], ["O", 0.3613, 0.0184, 0.5902], ["O", 0.9352, 0.9868, 0.9898], ["Ta", 0.8095, 0.3915, 0.6781], ["O", 0.9853, 0.3526, 0.6804], ["Ta", 0.3077, 0.6649, 0.7407], ["Al", 0.1436, 0.6724, 0.9494], ["Ta", 0.0428, 0.3318, 0.2602], ["Al", 0.5466, 0.7211, 0.6078], ["Al", 0.0582, 0.2325, 0.75], ["O", 0.5557, 0.5084, 0.9309], ["O", 0.1377, 0.0601, 0.0717], ["O", 0.731, 0.3565, 0.082], ["O", 0.1179, 0.6826, 0.1074], ["N", 0.8458, 0.4346, 0.5221], ["Al", 0.7941, 0.4595, 0.3749], ["Ta", 0.6731, 0.5609, 0.8345], ["O", 0.3587, 0.5105, 0.7742], ["O", 0.4276, 0.6134, 0.5967], ["Ta", 0.1962, 0.084, 0.2335], ["O", 0.5919, 0.092, 0.5993], ["O", 0.8015, 0.9108, 0.8141], ["O", 0.0206, 0.6593, 0.2875], ["O", 0.8694, 0.2282, 0.9399], ["O", 0.6059, 0.8821, 0.9376], ["Ta", 0.5163, 0.047, 0.9614], ["O", 0.5118, 0.4205, 0.5001], ["Ta", 0.1916, 0.6039, 0.2528], ["Ta", 0.6447, 0.6844, 0.3554], ["O", 0.5943, 0.8722, 0.6556], ["O", 0.6609, 0.4857, 0.6875], ["O", 0.638, 0.8258, 0.2752], ["N", 0.4968, 0.4301, 0.166], ["Ta", 0.1982, 0.0406, 0.5705], ["Ta", 0.5034, 0.9616, 0.5376], ["O", 0.0555, 0.1668, 0.2742], ["O", 0.581, 0.9924, 0.1296], ["O", 0.1532, 0.1757, 0.6447], ["O", 0.0079, 0.3283, 0.0834], ["Ta", 0.1633, 0.3706, 0.0103], ["O", 0.1303, 0.2805, 0.8789], ["O", 0.2443, 0.7245, 0.5928], ["O", 0.4607, 0.0838, 0.8086], ["O", 0.1294, 0.9229, 0.6452], ["O", 0.502, 0.31, 0.733], ["Ta", 0.8621, 0.3833, 0.997], ["O", 0.3658, 0.3425, 0.3291], ["Al", 0.0805, 0.8145, 0.3258], ["Ta", 0.9375, 0.6816, 0.1387], ["O", 0.1018, 0.3605, 0.4284], ["O", 0.7864, 0.7574, 0.1039], ["O", 0.3206, 0.6647, 0.9487], ["Ta", 0.063, 0.7356, 0.5999], ["O", 0.2962, 0.3747, 0.5762], ["N", 0.8169, 0.4598, 0.8505], ["N", 0.0552, 0.5835, 0.5534], ["O", 0.023, 0.8256, 0.4639], ["O", 0.8955, 0.3833, 0.2891], ["O", 0.2263, 0.7481, 0.3547], ["O", 0.3646, 0.1054, 0.2322], ["Al", 0.8891, 0.7803, 0.8452], ["Ta", 0.848, 0.072, 0.8761], ["Ta", 0.3933, 0.2845, 0.1552], ["O", 0.1523, 0.6779, 0.7899], ["O", 0.6657, 0.6959, 0.5133], ["O", 0.4568, 0.1867, 0.0306], ["O", 0.7394, 0.2482, 0.6889], ["O", 0.9532, 0.1167, 0.7631], ["N", 0.5424, 0.6897, 0.0902], ["O", 0.6579, 0.4038, 0.3298], ["O", 0.5559, 0.2173, 0.2269], ["O", 0.1228, 0.5134, 0.9553], ["O", 0.4518, 0.8012, 0.4937], ["Ta", 0.4432, 0.5603, 0.0572], ["Al", 0.3295, 0.6891, 0.466], ["Al", 0.3326, 0.8244, 0.9325], ["Ta", 0.6362, 0.8208, 0.1007], ["O", 0.5316, 0.0103, 0.3869], ["O", 0.7783, 0.6027, 0.3088], ["O", 0.7564, 0.705, 0.871], ["O", 0.1935, 0.052, 0.4058], ["N", 0.1511, 0.4497, 0.2104], ["O", 0.5841, 0.6896, 0.7569], ["Al", 0.0109, 0.4357, 0.5415], ["Al", 0.6607, 0.8287, 0.7999], ["O", 0.9405, 0.7489, 0.7101], ["O", 0.9011, 0.5351, 0.0799], ["Al", 0.5177, 0.0698, 0.2482], ["O", 0.3756, 0.8069, 0.7856], ["Ta", 0.5908, 0.1707, 0.7411], ["Ta", 0.4327, 0.4307, 0.64], ["O", 0.1624, 0.9187, 0.2246], ["O", 0.3301, 0.6116, 0.1684], ["O", 0.5064, 0.6007, 0.3467], ["O", 0.2798, 0.5484, 0.4024]]}, "structure_after_r2scan": {"lattice_angstrom": [[11.559, 0.082, -0.201], [0.082, 11.489, 0.19], [-0.201, 0.19, 11.359]], "sites_fractional": [["O", 0.9818, 0.7429, 0.9571], ["Al", 0.25, 0.4028, 0.4091], ["Ta", 0.0785, 0.9242, 0.0593], ["O", 0.3316, 0.3974, 0.026], ["Al", 0.5023, 0.4382, 0.3508], ["Al", 0.6362, 0.3383, 0.1966], ["O", 0.3943, 0.9404, 0.9899], ["O", 0.231, 0.2511, 0.1459], ["O", 0.9837, 0.85, 0.1797], ["N", 0.669, 0.1092, 0.8835], ["O", 0.1798, 0.8451, 0.9575], ["O", 0.3637, 0.0214, 0.5906], ["O", 0.9403, 0.9894, 0.9859], ["Ta", 0.8094, 0.3915, 0.6859], ["O", 0.9853, 0.3553, 0.6928], ["Ta", 0.3028, 0.6644, 0.7398], ["Al", 0.1418, 0.6706, 0.9421], ["Ta", 0.0389, 0.3354, 0.2737], ["Al", 0.5395, 0.7236, 0.6137], ["Al", 0.0572, 0.2282, 0.7516], ["O", 0.554, 0.508, 0.9292], ["O", 0.1465, 0.0687, 0.0664], ["O", 0.733, 0.3535, 0.0883], ["O", 0.1232, 0.6729, 0.0997], ["N", 0.8445, 0.4281, 0.5287], ["Al", 0.7895, 0.4486, 0.3803], ["Ta", 0.6724, 0.5615, 0.8368], ["O", 0.341, 0.5047, 0.7676], ["O", 0.4241, 0.6152, 0.6011], ["Ta", 0.202, 0.0907, 0.2335], ["O", 0.5879, 0.0964, 0.6004], ["O", 0.7983, 0.9158, 0.8175], ["O", 0.0254, 0.6595, 0.2774], ["O", 0.8724, 0.2248, 0.9532], ["O", 0.6059, 0.8826, 0.938], ["Ta", 0.5141, 0.0468, 0.9604], ["O", 0.5119, 0.4239, 0.5061], ["Ta", 0.1974, 0.6062, 0.2513], ["Ta", 0.6444, 0.6805, 0.367], ["O", 0.5939, 0.8732, 0.659], ["O", 0.6671, 0.4909, 0.6906], ["O", 0.6399, 0.8187, 0.2748], ["N", 0.5035, 0.4266, 0.1634], ["Ta", 0.2012, 0.0448, 0.5719], ["Ta", 0.504, 0.9652, 0.5402], ["O", 0.0603, 0.174, 0.2692], ["O", 0.5797, 0.9889, 0.1296], ["O", 0.1516, 0.1727, 0.651], ["O", 0.0194, 0.3418, 0.0892], ["Ta", 0.1664, 0.3655, 0.0042], ["O", 0.1341, 0.2723, 0.8798], ["O", 0.2371, 0.7211, 0.5873], ["O", 0.4592, 0.0896, 0.8049], ["O", 0.1334, 0.9223, 0.6355], ["O", 0.4994, 0.3169, 0.7344], ["Ta", 0.8635, 0.3804, 0.0075], ["O", 0.3728, 0.3436, 0.3254], ["Al", 0.0798, 0.8142, 0.3159], ["Ta", 0.9431, 0.6833, 0.1229], ["O", 0.091, 0.3571, 0.4424], ["O", 0.7888, 0.7573, 0.1018], ["O", 0.3162, 0.6654, 0.94], ["Ta", 0.0582, 0.7355, 0.596], ["O", 0.2947, 0.3674, 0.5605], ["N", 0.818, 0.4588, 0.86], ["N", 0.0452, 0.5844, 0.5578], ["O", 0.0243, 0.8246, 0.4528], ["O", 0.8879, 0.3781, 0.2908], ["O", 0.2269, 0.7478, 0.346], ["O", 0.3692, 0.1036, 0.2336], ["Al", 0.8876, 0.7849, 0.8341], ["Ta", 0.8433, 0.078, 0.8762], ["Ta", 0.3989, 0.2838, 0.1537], ["O", 0.1473, 0.6847, 0.7823], ["O", 0.659, 0.6955, 0.5268], ["O", 0.453, 0.1834, 0.029], ["O", 0.7367, 0.2506, 0.6992], ["O", 0.947, 0.1222, 0.7645], ["N", 0.5435, 0.6873, 0.0866], ["O", 0.6564, 0.389, 0.338], ["O", 0.5595, 0.2112, 0.2255], ["O", 0.1241, 0.5107, 0.9486], ["O", 0.4449, 0.8047, 0.4979], ["Ta", 0.4466, 0.5582, 0.0561], ["Al", 0.3275, 0.6923, 0.4683], ["Al", 0.3295, 0.8255, 0.924], ["Ta", 0.6367, 0.8174, 0.1025], ["O", 0.5398, 0.0046, 0.3879], ["O", 0.7715, 0.5943, 0.3266], ["O", 0.7604, 0.705, 0.8606], ["O", 0.1992, 0.0612, 0.4054], ["N", 0.163, 0.4439, 0.2504], ["O", 0.5751, 0.691, 0.7656], ["Al", 0.0076, 0.4358, 0.5508], ["Al", 0.66, 0.8285, 0.8043], ["O", 0.9365, 0.764, 0.6981], ["O", 0.8987, 0.5351, 0.0852], ["Al", 0.5211, 0.0651, 0.2473], ["O", 0.3706, 0.8079, 0.778], ["Ta", 0.5863, 0.1764, 0.7403], ["Ta", 0.42, 0.4314, 0.6343], ["O", 0.1634, 0.9275, 0.2249], ["O", 0.3325, 0.6023, 0.1648], ["O", 0.5133, 0.5951, 0.344], ["O", 0.2885, 0.5528, 0.4064]]}, "run_times": ["r²SCAN and HSE06 on the channel's crystal in our DFT code (8 atoms): 8 s on 16 vCPUs (Intel Xeon).", "melt, quench and vibrations of the glass with PET-MAD, 6 runs (105 atoms): 2,579 to 3,092 s each on 4 vCPUs (AMD EPYC).", "r²SCAN relaxation of the glass in our DFT code, 6 runs (105 atoms): 155 to 717 s each on 16 vCPUs (AMD EPYC, Intel Xeon).", "levels of the glass in our DFT code, once with HSE06 and twice with dielectric-dependent PBE0, 6 runs (105 atoms): 257 to 639 s each on 16 vCPUs (AMD EPYC, Intel Xeon).", "melt and quench of the insulator on the channel with PET-MAD, 10 runs (279 atoms): 1,006 to 2,293 s each on 16 vCPUs (AMD EPYC).", "r²SCAN relaxation of the stack in our DFT code, 10 runs (375 atoms): 173 to 444 s each on 16 vCPUs (AMD EPYC, Intel Xeon)."]}